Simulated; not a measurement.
{"formula": "CuMn2V3(PO4)6", "space_group": "P1", "property": "orbital make-up of the electronic states", "method": {"name": "r²SCAN+U (U = 1.7 eV on Mn and 1 eV on V), with Löwdin's projections of the states", "program": "our DFT code", "known_error": "In our tests on eleven compounds of Cr to Ni, VASP's U, which acts on other orbitals than our DFT code's, gave the d states 1 to 9 points more of the valence edge, in one made the lowest empty state another band's, and moved the d states' centre up by up to 0.4 eV and the anion's p down by up to 0.6 in the five where those were compared, while another choice of orbitals often changes a share by 10 to 60% of itself."}, "notes": ["Our DFT code projects the states on free atoms' orbitals, made orthogonal by Löwdin's method, and our own script averages over energy, so counts and shares are approximate.", "A shell's centre is the mean energy of the middle 80% of its filled states, over all its element's atoms, and its marks are the means around their 10% and 90% points. Its count includes its share of the bonds, so a formally empty shell has one too.", "What a shell has below the lowest energy that is counted, as in the 2s bands of N, O and F, is left out, so its count can be short.", "Energies are from the valence-band top, and states are counted down to −12 eV. A shell may have gaps between its marks, so its centre is a mean and needn't be a level. Weight in a distant band can pull a mark far out, and the centre too.", "The U lowers the filled states of the shell that it acts on and raises the empty ones, so these figures depend on its size.", "The shares of the highest filled and the lowest empty state are means over any states that are degenerate with them. Those within 0.3 eV can differ, since a flatter band nearby can outweigh that state.", "The rest of the states lies in shells that aren't named, such as most elements' outer s, or in no orbital, as between the atoms. Most metals' empty p shells aren't projected on, so their neighbours' counts and shares take in part of that weight.", "The remaining notes are on the crystal's structure and ground state.", "r²SCAN binds monovalent Cu in oxides too weakly against divalent Cu and the metal, by about 0.1 eV for each Cu atom in our test against measurement. So it makes Cu₂O unstable against CuO and Cu, though the real one is stable.", "r²SCAN+U can choose the wrong magnetic order, or give one to a crystal that really has none.", "With a U, an order of the d orbitals can distort a crystal far more than it really does."], "caution": "The crystal's structure or ground state is in some doubt; see the notes after the results.", "structure": {"cell": {"a": 8.428, "b": 8.435, "c": 8.491, "alpha": 90.81, "beta": 119.24, "gamma": 119.08}, "sites": [["Cu", "1a", 0, 0, 0], ["Mn", "1a", 0.289, 0.8671, 0.1457], ["Mn", "1a", 0.2895, 0.3618, 0.6496], ["V", "1a", 0.0027, 0.5053, 0.5082], ["V", "1a", 0.5822, 0.7205, 0.2928], ["V", "1a", 0.5859, 0.2158, 0.7967], ["P", "1a", 0.0839, 0.9062, 0.6897], ["P", "1a", 0.0948, 0.4042, 0.9081], ["P", "1a", 0.4992, 0.8127, 0.6058], ["P", "1a", 0.5119, 0.3246, 0.4086], ["P", "1a", 0.7932, 0.607, 0.1103], ["P", "1a", 0.7976, 0.1098, 0.1918], ["O", "1a", 0.1026, 0.9079, 0.8778], ["O", "1a", 0.1138, 0.7512, 0.6429], ["O", "1a", 0.1264, 0.2491, 0.9579], ["O", "1a", 0.1265, 0.4389, 0.7426], ["O", "1a", 0.2687, 0.1019, 0.7113], ["O", "1a", 0.2691, 0.6003, 0.0736], ["O", "1a", 0.2949, 0.6181, 0.5622], ["O", "1a", 0.3596, 0.1368, 0.2491], ["O", "1a", 0.4743, 0.3056, 0.5705], ["O", "1a", 0.4803, 0.8117, 0.4147], ["O", "1a", 0.4871, 0.9847, 0.6527], ["O", "1a", 0.4915, 0.4884, 0.3486], ["O", "1a", 0.6138, 0.9418, 0.2025], ["O", "1a", 0.617, 0.4432, 0.9148], ["O", "1a", 0.6641, 0.6698, 0.1423], ["O", "1a", 0.6707, 0.1686, 0.0297], ["O", "1a", 0.6952, 0.8245, 0.7617], ["O", "1a", 0.7489, 0.3822, 0.4952], ["O", "1a", 0.8655, 0.8699, 0.525], ["O", "1a", 0.8689, 0.3614, 0.8495], ["O", "1a", 0.8849, 0.528, 0.2667], ["O", "1a", 0.9335, 0.0613, 0.1654], ["O", "1a", 0.9569, 0.2703, 0.3892], ["O", "1a", 0.9829, 0.7674, 0.1108]], "relaxed_in": "r²SCAN+U (U = 1.7 eV on Mn and 1 eV on V)", "starting_structure": "a calculated one from the Materials Project"}, "values": {"filled_shells": {"Cu 3d": {"electrons_per_atom": 9.1, "centre_eV": -2.3, "lower_mark_eV": -5.2, "upper_mark_eV": -0.5}, "Mn 3d": {"electrons_per_atom": 5.1, "centre_eV": -3.05, "lower_mark_eV": -5.5, "upper_mark_eV": -1.3}, "V 3d": {"electrons_per_atom": 2.9, "centre_eV": -4.42, "lower_mark_eV": -8.5, "upper_mark_eV": -0.9}, "P 3p": {"electrons_per_atom": 1.0, "centre_eV": -6.79, "lower_mark_eV": -8.2, "upper_mark_eV": -3.6}, "O 2p": {"electrons_per_atom": 5.0, "centre_eV": -4.63, "lower_mark_eV": -8.3, "upper_mark_eV": -2.0}}, "shares_within_0.3_eV_of_the_valence_band_top_percent": {"Cu 3d": 67, "O 2p": 24, "V 3d": 3, "P 3p": 1, "the rest": 5}, "shares_within_0.3_eV_of_the_conduction_band_bottom_percent": {"V 3d": 74, "O 2p": 21, "P 3p": 1, "the rest": 3}, "shares_of_the_highest_filled_state_percent": {"Cu 3d": 67, "O 2p": 25, "V 3d": 2, "P 3p": 1, "the rest": 4}, "shares_of_the_lowest_empty_state_percent": {"V 3d": 76, "O 2p": 19, "P 3p": 2, "the rest": 3}}, "ground_state": {"method": "r²SCAN+U", "program": "our DFT code", "energy_above_hull_meV_per_atom": 31, "magnetic_order": "antiferromagnetic", "kind_of_order_is_decided_in_this_method": false}, "notes_on_the_results": {"notes": ["The remaining notes are on the crystal's structure and ground state.", "The crystal's relaxation began in space group R3 with 36 atoms in the primitive cell, and didn't keep that symmetry.", "The magnetic order is undecided, since the lowest states are too close to rank with confidence.", "The gap depends on the order: in r²SCAN+U and on the same k-points, another state, with a net moment of 12.0 μB per formula unit, has a gap that is 0.12 eV narrower.", "The electrons with a U may settle in several states, and this is the lowest that a search found in this cell.", "The crystal has moments on Cu, which has no U, and in our tests on such compounds the gap in r²SCAN+U was typically a third of HSE06's."]}, "run_times": {"this_property": ["Our DFT code, r²SCAN+U single point with density of states (72 atoms, 48 k-points, 245-point k-mesh for the density of states, spin-polarised): 28 min on 16 vCPUs (AMD EPYC)."]}}